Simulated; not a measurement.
{"formula": "LiFe2F6", "space_group": "P4_2nm", "property": "altermagnetism and spin splitting", "method": {"name": "r²SCAN+U (U = 2.5 eV on Fe)", "program": "dft", "known_error": "Its classing of a given order agreed with a second analysis for all 137 antiferromagnets in our tests, and r²SCAN overstated the largest splitting by 40% in the one metal that we set against photoemission (Yang et al., arXiv:2405.12575)."}, "notes": ["In the calculated order, spins are parallel out to 3.09 Å, and opposed in all of the Fe1–Fe2 pairs at 3.65 Å and in none of the Fe1–Fe1 pairs at 4.67 Å. An element's sites are numbered as they come in the structure. The real crystal's pattern can be another.", "A mean splitting is over a k-mesh with points where symmetry allows no splitting, which in our tests made it typically 5% too low, and can hide most of a small one.", "The remaining notes are on the crystal's structure and ground state.", "In our tests on five chlorides and bromides, the gap in r²SCAN with a U was up to 1.5 eV too narrow. We have tested no fluoride, whose gap may be several eV too narrow.", "r²SCAN+U can choose the wrong magnetic order, or give one to a crystal that really has none."], "structure": {"cell": {"a": 4.666, "c": 9.287}, "sites": [["Li", "2a", 0, 0, 0], ["Fe", "2a", 0, 0, 0.3301], ["Fe", "2a", 0, 0, 0.6624], ["F", "4c", 0.1986, 0.1986, 0.5072], ["F", "4c", 0.1952, 0.1952, 0.8222], ["F", "4c", 0.2074, 0.2074, 0.1606]], "relaxed_in": "r²SCAN+U (U = 2.5 eV on Fe)", "starting_structure": "a measured one from the Crystallography Open Database"}, "values": {"is_altermagnet": true, "largest_spin_moment_within_a_sphere_μB": 4.08, "wave_type": "d", "mean_splitting_in_the_top_1_eV_of_filled_states_eV": 0.007, "mean_splitting_in_the_bottom_1_eV_of_empty_states_eV": 0.009, "largest_splitting_in_those_filled_states_eV": 0.018, "is_clearly_below_other_sorts_of_order": true, "best_other_order_less_best_altermagnet_meV_per_magnetic_atom": 1.7}, "ground_state": {"method": "r²SCAN+U", "program": "dft", "energy_above_hull_meV_per_atom": 0, "magnetic_order": "antiferromagnetic"}, "notes_on_the_results": {"notes": ["It is an altermagnet, of d-wave type. No translation or inversion takes one spin's atoms to the other's, but a fourfold screw rotation does. So the two spins' bands are split, with a sign that changes across two surfaces through Γ. Of the orders that were searched, the best that isn't an altermagnet lies 2.6 meV per Fe higher. An order that alternates from cell to cell is no altermagnet. For each of the 5 distinct ways to double the cell, the one that is most like this order was also run, with no atom moved from this order's own relaxed structure. The lowest of those, which alternates across the (001) planes, lies 1.7 meV per Fe higher. The energy that is given for the best other order counts the lowest of the doubled cells too.", "The splittings leave out spin–orbit coupling, and are between each band and the same band of the other spin at its k-point. The largest splitting found in the top 1 eV of the filled states is 0.018 eV, between −0.04 and −0.02 eV from the valence top, at a point near k = (0.25, 0.25, 0). Bands are paired in order of energy, which understates a splitting where they cross. Here k is in the reciprocal axes of the conventional cell."]}, "run_times": {"this_property": ["r²SCAN+U single point (18 atoms, 128 k-points, spin-polarised): 39 s on 4 vCPUs (AMD EPYC).", "r²SCAN+U single point, 5 runs (36 atoms, 64 k-points, spin-polarised): 24 to 61 s each on 16 vCPUs (AMD EPYC), summing to 3.2 min.", "Together these used 54 vCPU-minutes."]}}